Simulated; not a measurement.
{"formula": "Nd2Tc2O7", "space_group": "Fd-3m", "property": "electric field gradients and quadrupole couplings", "method": {"name": "r²SCAN", "program": "our DFT code", "known_error": "In our tests on 74 crystals, none a known magnet or with a U, 83 quadrupole couplings lay typically 10% from the measured ones, but small ones can be far off, and in four salts with nearly degenerate d orbitals Fe's Mössbauer splittings were mostly 1.6 to 3 times too large."}, "notes": ["The gradients are for atoms at rest. Vzz is the tensor's principal value of largest size. A coupling is the size of eQVzz/h, for the isotope's tabulated quadrupole moment Q (Stone, IAEA, INDC(NDS)-0833, 2021). A site's number counts its element's sites in the structure's order.", "Any hyperfine field from the 4f moments of Nd is left out.", "The remaining notes are on the crystal's structure and ground state.", "Nd is calculated as trivalent, with its 4f electrons held in the core, so their moment and levels are left out. Its PAW file is pslibrary's, regenerated with an added f projector that was set by agreement with VASP.", "r²SCAN can choose the wrong magnetic order, or give one to a crystal that really has none."], "caution": "Some of these results are doubtful; see the notes after them.", "values": {"sites": {"Nd": {"Vzz_1e21_V_per_m2": null}, "Tc": {"Vzz_1e21_V_per_m2": 5.85, "asymmetry": 0.06, "isotope": "99Tc", "quadrupole_coupling_size_MHz": 18.3, "highest_NQR_line_MHz": 3.04}, "O1": {"Vzz_1e21_V_per_m2": -0.153, "asymmetry": 0.54, "Vzz_axis": "along ⟨100⟩", "isotope": "17O", "quadrupole_coupling_size_MHz": 0.095, "highest_NQR_line_MHz": 0.027}, "O2": {"Vzz_1e21_V_per_m2": 4.97, "asymmetry": 0.99, "isotope": "17O", "quadrupole_coupling_size_MHz": 3.08, "highest_NQR_line_MHz": 0.816}}}, "structure": {"origin_choice": 2, "cell": {"a": 10.449}, "sites": [["Nd", "16c", 0, 0, 0], ["Tc", "16d", 0.5, 0.5, 0.5], ["O", "8a", 0.125, 0.125, 0.125], ["O", "48f", 0.42, 0.125, 0.125]], "relaxed_in": "r²SCAN", "starting_structure": "a calculated one from the Materials Project"}, "ground_state": {"method": "r²SCAN", "program": "our DFT code", "energy_above_hull_meV_per_atom": 0, "magnetic_order_without_4f_moments": "antiferromagnetic"}, "notes_on_the_results": {"notes": ["In 10²¹ V/m², Vzz comes out as −22.9 (asymmetry 0.05) at Nd. That isn't given as a value, since the 4f electrons are frozen as a round shell, which leaves out their own gradient.", "By Löwdin's projections, O1's p orbital along the axis of Vzz holds 1.66 electrons, and the two across it 1.66 each on average; O2's p orbital along the axis of Vzz holds 1.58 electrons, and the two across it 1.71 each on average. These counts move charge from anions to cations, so they compare only between sites with like neighbours, and to about 0.03 electron. In our tests an imbalance of under 0.2 electron followed the gradient poorly.", "The structure's symmetry would allow no gradient at O1, but the magnetic order, or a distortion too slight to be shown, breaks that symmetry.", "The gradients are those of the magnetic state, whose order, uneven filling of the orbitals or slight distortion can give a site a gradient or an asymmetry that the structure's symmetry forbids. Where it makes a site's atoms differ, the largest is given. Vzz runs from ±4.78 to 4.97 at O2. An NQR line leaves out the hyperfine field of that order, which would split it.", "Where the asymmetry is near 1, Vzz's sign and axis say little.", "The remaining notes are on the crystal's structure and ground state.", "In its magnetic order, a distortion shifts atoms by up to 0.03 Å, which is averaged out in the structure that is given.", "Without a U, the gap in r²SCAN of a compound with moments on an open d shell can be several times too narrow."]}, "run_times": {"this_property": ["Our DFT code, r²SCAN single point with electric field gradients (44 atoms, 64 k-points, spin-polarised): 29 s on 16 vCPUs (AMD EPYC).", "Our DFT code, r²SCAN single point (44 atoms, 64 k-points, spin-polarised): 38 s on 16 vCPUs (AMD EPYC).", "Together these used 18 vCPU-minutes."]}}